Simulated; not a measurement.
{"formula": "BiMgAuTe3", "space_group": "P2_1/m", "property": "lattice thermal conductivity", "of": {"temperature_K": 300}, "method": {"name": "harmonic phonons by finite displacements in r²SCAN+rVV10", "program": "Our DFT code for the forces and phonopy 4.13 for the interpolation, with our own scripts for the force constants and sums", "known_error": "In our tests of r²SCAN, 11 of 136 crystals with a measured structure had an imaginary mode, and in 7 crystals whose lowest mode was at 20i to 73i cm⁻¹, VASP's lay within 9 cm⁻¹ of it."}, "notes": ["The electrons are smeared by 0.15 eV, which weakens any anomaly that comes from the Fermi surface.", "In a metal an imaginary mode can depend on the functional: in our test on a compound without moments, one of about 70i cm⁻¹ in r²SCAN was a real 75 in PBEsol.", "The k-points can move a metal's low modes far: in our tests a denser mesh raised one by half in one metal, and made a large imaginary one real in another.", "Wavevectors q are in the reciprocal axes of the conventional cell.", "The vibrations are calculated without spin–orbit coupling, which can shift them with such heavy atoms."], "values": {"conductivity_W_per_m_K": null}, "structure": {"cell": {"a": 8.591, "b": 4.378, "c": 9.516, "beta": 100}, "sites": [["Bi", "2e", 0.1576, 0.25, 0.1848], ["Mg", "2e", 0.6501, 0.25, 0.1609], ["Au", "2e", 0.0984, 0.25, 0.5095], ["Te", "2e", 0.1061, 0.25, 0.8584], ["Te", "2e", 0.5911, 0.25, 0.8547], ["Te", "2e", 0.719, 0.25, 0.4626]], "relaxed_in": "r²SCAN+rVV10", "starting_structure": "a calculated one from the Alexandria database"}, "ground_state": {"method": "r²SCAN+rVV10", "program": "our DFT code", "energy_above_hull_meV_per_atom": 99, "magnetic_order": "none"}, "notes_on_the_results": {"notes": ["No conductivity was calculated, since the Boltzmann equation needs every phonon to be real.", "There are imaginary modes at 4 of the 8 wavevectors that were calculated. The lowest calculated mode is 22i cm⁻¹ at q = (0, 1/2, 0). It has 73% of its kinetic energy on Au and 25% on Te. Au moves furthest. So the crystal, as calculated, would probably distort at 0 K, unless zero-point motion prevents it. Heat can make such a structure stable, which harmonic phonons can't show."]}, "run_times": {"this_property": ["Our DFT code, r²SCAN+rVV10 single point, 125 runs: from 17 s (12 atoms, 192 k-points) to 4.2 min (24 atoms, 240 k-points) on 16 vCPUs, summing to 3.0 h.", "phonopy, phonon spectrum and thermal properties from given force constants (12 atoms): 2 s on 4 vCPUs (Intel Xeon).", "phonopy, phonon density of states from given force constants (12 atoms): 1 s on 4 vCPUs (Intel Xeon).", "Together these used 48 vCPU-hours."]}}